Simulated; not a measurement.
{"formula": "Ti2AgZn3", "space_group": "P4/mmm", "property": "relaxed structure and formation energy", "method": {"name": "r²SCAN", "program": "dft", "known_error": "On alloys and other crystals with few anions or none in our tests, it missed measured formation enthalpies by 0.05 eV per atom and volumes by 1.5% on average. Its competing phases and elements may have used any of our builds. Put on one zero, their energies agreed within 0.13 meV per atom in nine of ten, but about one magnetic run in fifty ended in another state."}, "notes": ["A learned potential took the relaxation's first steps, and DFT finished it. No distortion of lower symmetry was looked for, except any that an order of spins or orbitals brings, so the crystal may be unstable against one.", "The hull is built from a list of measured and predicted phases of these elements, in the same method. Most of those were relaxed by a learned potential and then loosely by DFT, which in a few left the potential's cell as it was.", "In our tests the cohesive energies of 22 transition metals missed by 0.4 eV per atom on average, and a compound carries its elements' errors in proportion.", "The states at the Fermi level are averaged over about 0.1 eV.", "A label such as Zn1 counts that element's sites, in the structure's order.", "The formation energy is relative to ω-Ti (lower in r²SCAN than its usual form), fcc Ag and hcp Zn.", "Our list of phases has no other structure of this formula, so none was compared.", "r²SCAN can give a metal moments that are too large, or that the real one lacks, and can choose the wrong order."], "caution": "Some of these results are doubtful; see the notes after them.", "values": {"formation_energy_eV_per_atom": -0.191, "energy_above_hull_meV_per_atom": 42, "cohesive_energy_eV_per_atom": 2.97, "band_gap_eV": 0.0, "states_at_fermi_level_per_eV_per_atom": 0.43, "unenhanced_sommerfeld_coefficient_mJ_per_K2_per_mol_of_atoms": 1.02, "density_g_per_cm3": 7.16, "volume_Å3_per_atom": 15.45, "magnetic_order": "antiferromagnetic", "kind_of_order_is_decided_in_this_method": false, "net_moment_μB_per_formula_unit": 0.0, "dimensions_of_bonding": 3, "is_polar": false, "nearest_neighbours_Å": {"Ag–Zn": 2.77, "Ti–Zn": 2.79}, "neighbours": {"Ti": "8 Zn at 2.79 Å and 4 Ti at 2.82 Å [cuboctahedron]", "Ag": "8 Zn at 2.77 Å and 4 Ag at 2.82 Å [cuboctahedron]", "Zn1": "8 Ti at 2.79 Å and 4 Zn at 2.82 Å [cuboctahedron]", "Zn2": "4 Ag at 2.77 Å, 4 Ti at 2.79 Å and 4 Zn at 2.82 Å [cuboctahedron]"}, "shortest_distances_of_other_pairs_Å": {"Ti–Ag": 3.87}, "lowest_mixture_of_other_formulas": [{"formula": "TiZn2", "space_group": "P6_3/mmc", "share_of_atoms": 0.5, "formation_energy_eV_per_atom": -0.29, "structure_is_from": "the Materials Project"}, {"formula": "TiZn", "space_group": "P4/mmm", "share_of_atoms": 0.333, "formation_energy_eV_per_atom": -0.263, "structure_is_by_analogy": true}, {"formula": "Ag", "share_of_atoms": 0.167}], "energy_above_that_mixture_meV_per_atom": 42}, "structure": {"cell": {"a": 2.823, "c": 11.633}, "sites": [["Ti", "2g", 0, 0, 0.3328], ["Ag", "1a", 0, 0, 0], ["Zn", "1d", 0.5, 0.5, 0.5], ["Zn", "2h", 0.5, 0.5, 0.1657]], "relaxed_in": "r²SCAN", "before_relaxation": {"source": "a calculated one from the Alexandria database", "space_group": "P4/mmm", "cell": {"a": 2.851, "c": 11.662}, "sites": [["Ti", "2g", 0, 0, 0.3354], ["Ag", "1a", 0, 0, 0], ["Zn", "1d", 0.5, 0.5, 0.5], ["Zn", "2h", 0.5, 0.5, 0.1685]]}}, "notes_on_the_results": {"notes": ["The magnetic order is undecided, since the lowest states are too close to rank with confidence."]}, "run_times": {"relaxation_and_ground_state": ["The learned potential PET-MAD, first guess at the structure, which DFT may not use (6 atoms): 11 s on 4 vCPUs (AMD EPYC).", "r²SCAN single point, 12 runs: from 8 s (6 atoms, 98 k-points, spin-polarised) to 37 s (12 atoms, 256 k-points, spin-polarised, light settings) on 4 vCPUs (AMD EPYC), summing to 4.3 min.", "r²SCAN single point, 6 runs (spin-polarised, light settings): from 8 s (12 atoms, 256 k-points) to 25 s (24 atoms, 128 k-points) on 16 vCPUs (AMD EPYC), summing to 88 s.", "r²SCAN relaxation, 3 runs (6 atoms, spin-polarised): from 12 s (392 k-points, 6 steps) to 16 s (972 k-points, 4 steps) on 16 vCPUs (AMD EPYC), summing to 42 s.", "r²SCAN single point (12 atoms, 256 k-points, spin-polarised, light settings): 87 s on 4 vCPUs (AMD EPYC).", "r²SCAN single point with band energies (6 atoms, 972 k-points, bands at 241 k-points, spin-polarised): 17 s on 16 vCPUs (AMD EPYC).", "Together these used 63 vCPU-minutes."]}}